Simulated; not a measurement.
{"material": "amorphous As₂₃Ge₂₁Te₅₆", "family": "selector and phase-change alloys", "design": {"base": "Te", "second": "As", "second_percent": 23, "third": "Ge", "third_percent": 21, "fourth": null, "fourth_percent": 0}, "nominal_atomic_percent": {"As": 23.0, "Ge": 21.0, "Te": 56.0}, "method": "One cell of this glass, which learned potentials quenched from the melt and DFT then relaxed. One cell's values scatter about the glass's. The melts were cooled under a load, which was chosen to bring six trial glasses near their measured densities. So fast a quench leaves more disorder than a real glass has, and the composition may really crystallise or unmix. VASP then calculated the cells in r²SCAN+rVV10 at one k-point, without spin. A cell counts as relaxed if no force is over 0.15 eV/Å. A learned potential proposes how the ions follow a strain or a field, and directions in which it slides are pinned. That can leave one cell's modulus a fifth too high. The moduli are Voigt's averages, an upper bound. Neighbours are counted within 0.4 Å of the sum of their covalent radii but not across four-membered rings, and their means are over the atoms. The mean bond length averages each kind of bond's median. The formation energy is from the elements' crystals and molecules, whose runs had their own cutoff and k-meshes, with no correction. The electrons' responses are plain r²SCAN's. The spectrum is of independent electrons on a finer mesh, with the empty bands raised by HSE06's shift. Tauc's line is fitted where α is 100,000 to 400,000 per cm. The index is at 1550 nm, from that spectrum alone. The index leaves out the defects' absorption, below the Tauc gap or under 0.25 eV in r²SCAN. A nearly gapless cell's index can be a fifth from the others'.", "check_against_measurements": {"summary": "Against measurements on chalcogenide films and glasses, this method's mean error, and its root-mean-square error in a change, were: density 3% low and 4% (32 cases, and 1 with no value); Young's modulus 14% low and 20% (32 cases); index 7% high and 11% (18 cases); dielectric constant κ 4% high and 24% (8 cases, and 2 with no value); Tauc gap 22% low and 29% (27 cases). Over amorphous materials of all sorts, they were 1% high and 2% for 50 bond lengths, and 1% high and 13% for 53 coordination numbers. Between like materials the Tauc gap did no better than predicting no change. There were too few cases to judge dielectric constant κ. No formation energy or thermal conductivity was compared.", "properties": {"density": {"bar": "met", "least_change_taken_as_resolved": "10%"}, "Young's modulus": {"bar": "missed, with an error in a change of 20%, against a bar of 13% and 44% for predicting no change", "least_change_taken_as_resolved": "22%"}, "refractive index": {"bar": "missed, with an error in a change of 11%, against a bar of 3.5% and 22% for predicting no change", "least_change_taken_as_resolved": "13%"}, "mean bond length": {"bar": "missed, with an error in a change of 2.7% among films, against a bar of 2% and 22% for predicting no change", "least_change_taken_as_resolved": "4%"}, "mean coordination number": {"bar": "missed, with an error in a change of 13% (15% among films), against a bar of 10% and 69% for predicting no change", "least_change_taken_as_resolved": "17%"}}, "failed": {"Tauc gap, between like materials": "an error in a change of 29%, against a bar of 9% and 24% for predicting no change"}}, "atoms_in_the_cell": {"As": 24, "Ge": 22, "Te": 58}, "density_g_per_cm3": 5.391, "youngs_modulus_gpa": 22.594, "mean_coordination": 2.75, "mean_bond_length_angstrom": 2.658, "formation_energy_ev_per_atom": 0.085, "refractive_index": 4.672, "tauc_gap_ev": 0.429, "bulk_modulus_gpa": 18.523, "shear_modulus_gpa": 8.712, "hse06_gap_between_levels_at_gamma_ev": 0.627, "failures": ["It gave no response to a field. Its ε∞ was very uneven or far too large, as a level in the gap can make it, and is left out."], "structure_from_the_learned_potential": {"cubic_cell_side_angstrom": 14.846, "positions_angstrom": {"As": [[2.172, 3.343, 1.245], [9.36, 0.777, 11.056], [9.817, 2.47, 14.576], [12.006, 10.85, 2.002], [7.502, 14.526, 12.437], [8.984, 13.458, 9.014], [3.368, 6.114, 1.434], [1.04, 11.647, 7.947], [8.189, 3.122, 3.292], [0.718, 0.315, 2.783], [0.648, 14.003, 10.975], [10.808, 13.555, 14.342], [1.564, 9.195, 7.965], [7.143, 11.942, 0.7], [14.759, 4.057, 1.86], [8.805, 0.073, 14.468], [14.844, 11.707, 10.19], [11.906, 3.305, 6.558], [7.489, 14.242, 1.602], [8.115, 5.304, 6.117], [4.333, 0.205, 5.97], [6.63, 14.192, 6.003], [6.547, 13.58, 8.401], [7.91, 1.407, 6.445]], "Ge": [[1.027, 5.081, 6.623], [4.714, 10.869, 13.21], [13.538, 10.401, 0.047], [4.952, 9.701, 9.024], [6.542, 1.942, 12.714], [10.881, 8.312, 5.596], [3.98, 12.186, 2.807], [4.447, 8.344, 1.636], [0.032, 8.606, 6.125], [14.12, 5.271, 12.88], [1.899, 5.995, 10.583], [8.368, 9.357, 11.999], [9.423, 5.15, 4.034], [3.007, 3.378, 13.093], [3.289, 3.045, 3.444], [7.919, 3.581, 0.893], [12.977, 11.415, 6.741], [13.277, 0.055, 8.324], [9.142, 11.117, 8.176], [9.933, 11.381, 13.304], [1.396, 8.356, 12.947], [4.628, 5.151, 14.278]], "Te": [[11.984, 1.99, 9.499], [13.977, 2.258, 3.61], [14.734, 7.665, 10.893], [12.277, 10.344, 12.608], [2.147, 1.245, 14.491], [10.124, 9.506, 9.916], [9.578, 7.097, 2.26], [5.702, 2.279, 0.347], [12.459, 12.643, 9.441], [13.491, 14.144, 1.53], [3.592, 11.589, 5.534], [12.728, 8.342, 7.557], [6.396, 11.047, 11.14], [2.633, 10.112, 1.884], [0.804, 6.656, 4.583], [14.43, 10.464, 4.347], [4.642, 2.654, 11.144], [8.336, 7.785, 6.795], [13.445, 3.127, 14.615], [4.884, 5.143, 3.361], [13.028, 14.208, 5.715], [10.395, 1.717, 3.002], [3.241, 13.683, 11.19], [2.22, 10.761, 12.328], [8.813, 3.305, 12.257], [9.754, 4.148, 7.823], [3.686, 7.006, 12.325], [0.861, 13.802, 5.031], [11.261, 6.714, 13.397], [13.9, 4.214, 8.11], [11.609, 0.155, 12.343], [0.267, 12.528, 14.773], [9.549, 13.905, 3.172], [7.328, 5.961, 14.844], [5.957, 8.889, 14.391], [0.962, 3.641, 11.312], [3.626, 8.93, 6.325], [0.945, 0.413, 8.708], [11.456, 5.056, 0.851], [7.464, 6.8, 11.251], [12.384, 8.499, 3.213], [6.492, 11.22, 3.204], [3.506, 12.581, 8.551], [4.439, 2.513, 7.302], [1.96, 2.739, 5.729], [11.863, 4.838, 11.469], [14.822, 8.092, 0.319], [4.769, 0.931, 3.444], [6.288, 7.176, 8.83], [4.813, 13.045, 14.662], [3.015, 5.85, 8.194], [11.979, 5.064, 4.544], [6.677, 10.911, 7.276], [9.725, 10.26, 0.873], [9.945, 14.675, 6.92], [6.92, 1.633, 8.864], [10.388, 11.042, 5.799], [6.147, 8.393, 3.604]]}}, "structure_relaxed_by_dft": {"cubic_cell_side_angstrom": 14.927, "positions_angstrom": {"As": [[2.213, 2.934, 1.128], [9.425, 0.847, 11.197], [9.913, 2.465, 14.763], [11.955, 10.762, 2.025], [7.573, 14.672, 12.574], [9.017, 13.573, 9.138], [3.572, 5.998, 1.579], [1.184, 11.745, 7.957], [8.266, 3.182, 3.388], [0.762, 0.334, 2.685], [0.583, 14.058, 10.984], [10.838, 13.587, 14.476], [1.647, 9.253, 7.969], [7.083, 12.165, 0.733], [0.11, 4.043, 1.717], [8.893, 0.101, 14.61], [0.057, 11.704, 10.215], [11.937, 3.315, 6.538], [7.478, 14.461, 1.627], [8.212, 5.377, 6.119], [4.448, 0.319, 6.041], [6.749, 14.315, 6.095], [6.625, 13.863, 8.527], [8.104, 1.433, 6.456]], "Ge": [[0.973, 5.013, 6.616], [4.681, 10.919, 13.308], [13.539, 10.362, 0.082], [4.983, 9.791, 9.091], [6.605, 2.023, 12.835], [10.958, 8.377, 5.707], [3.859, 12.257, 2.886], [4.359, 8.341, 1.735], [0.03, 8.591, 6.18], [14.249, 5.33, 12.799], [1.785, 6.03, 10.516], [8.29, 9.252, 12.127], [9.576, 5.204, 4.058], [2.94, 3.314, 13.103], [3.264, 3.226, 3.452], [8.009, 3.628, 0.981], [13.126, 11.506, 6.771], [13.323, 0.016, 8.378], [9.154, 11.195, 8.314], [9.881, 11.449, 13.359], [1.344, 8.445, 12.971], [4.835, 5.072, 14.4]], "Te": [[12.088, 1.984, 9.599], [14.13, 2.305, 3.505], [14.759, 7.782, 10.883], [12.231, 10.268, 12.728], [1.959, 1.025, 14.093], [10.065, 9.517, 10.031], [9.665, 7.184, 2.33], [5.738, 2.393, 0.371], [12.611, 12.694, 9.593], [13.564, 14.333, 1.446], [3.69, 11.706, 5.616], [12.825, 8.133, 7.617], [6.396, 11.068, 11.262], [2.531, 10.145, 1.957], [0.864, 6.661, 4.588], [14.417, 10.47, 4.454], [4.836, 2.724, 11.158], [8.426, 7.876, 6.799], [13.563, 3.214, 14.6], [5.12, 5.391, 3.628], [13.167, 14.144, 5.722], [10.466, 1.708, 3.035], [3.179, 13.896, 11.336], [2.175, 10.891, 12.466], [8.903, 3.342, 12.434], [9.831, 4.265, 7.843], [3.49, 7.002, 12.313], [0.9, 13.857, 4.922], [11.463, 6.811, 13.39], [13.937, 4.045, 8.168], [11.64, 0.146, 12.489], [0.107, 12.568, 14.806], [9.468, 14.068, 3.302], [7.502, 5.943, 14.864], [5.777, 8.893, 14.498], [0.947, 3.64, 11.191], [3.658, 9.019, 6.247], [0.934, 0.377, 8.711], [11.59, 5.087, 0.723], [7.296, 6.733, 11.268], [12.334, 8.405, 3.218], [6.42, 11.392, 3.184], [3.554, 12.673, 8.771], [4.558, 2.636, 7.315], [2.016, 2.704, 5.807], [11.992, 4.957, 11.379], [0.0, 8.081, 0.311], [4.804, 1.043, 3.533], [6.309, 7.252, 8.773], [4.788, 13.143, 14.707], [2.931, 5.919, 8.185], [12.14, 5.065, 4.577], [6.727, 11.018, 7.364], [9.688, 10.238, 0.843], [10.06, 14.731, 7.059], [7.072, 1.782, 8.853], [10.518, 11.103, 5.953], [6.134, 8.332, 3.6]]}}, "run_times": ["melt and quench on a learned NEP in LAMMPS, and an anneal on PET-MAD-S 1.6, 6 runs (96 to 104 atoms): 1,003 to 1,110 s each on 4 vCPUs (AMD EPYC).", "r²SCAN+rVV10 relaxation in VASP, 6 runs (96 to 104 atoms): 494 to 2,407 s each on 16 vCPUs (AMD EPYC, Intel Xeon).", "r²SCAN response to a field in VASP, 3 runs (96 to 104 atoms): 2,571 to 6,549 s each on 16 vCPUs (AMD EPYC).", "r²SCAN+rVV10 force constants in VASP, 3 runs (96 to 104 atoms): 542 to 921 s each on 16 vCPUs (AMD EPYC).", "r²SCAN+rVV10 elastic constants in VASP, 6 runs (96 to 104 atoms): 681 to 1,745 s each on 16 vCPUs (AMD EPYC).", "HSE06 levels in VASP, 4 runs (96 to 104 atoms): 164 to 251 s each on 16 vCPUs (AMD EPYC, Intel Xeon).", "r²SCAN optical spectrum in VASP, 4 runs (96 to 104 atoms): 372 to 915 s each on 16 vCPUs (AMD EPYC, Intel Xeon).", "r²SCAN response to a field in VASP, with no result: 77 s on 16 vCPUs (Intel Xeon)."]}